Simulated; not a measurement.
{"formula": "Li6MnFe3(PO4)6", "space_group": "P1", "property": "electric field gradients and quadrupole couplings", "method": {"name": "r²SCAN+U (U = 1.7 eV on Mn and 2.5 eV on Fe)", "program": "dft", "known_error": "In our tests on 74 crystals, none a known magnet or with a U, 83 quadrupole couplings lay typically 10% from the measured ones, but small ones can be far off, and in four salts with nearly degenerate d orbitals Fe's Mössbauer splittings were mostly 1.6 to 3 times too large."}, "notes": ["The gradients are for atoms at rest. Vzz is the tensor's principal value of largest size. A coupling is the size of eQVzz/h, for the isotope's tabulated quadrupole moment Q (Stone, IAEA, INDC(NDS)-0833, 2021). A site's number counts its element's sites in the structure's order.", "The gradients are those of the magnetic state, whose order, uneven filling of the orbitals or slight distortion can give a site a gradient or an asymmetry that the structure's symmetry forbids. Where it makes a site's atoms differ, the largest is given. An NQR line leaves out the hyperfine field of that order, which would split it.", "The remaining notes are on the crystal's structure and ground state.", "In our tests on oxides, the gap in r²SCAN with a U missed measured ones by 0.5 eV on average, and was about as often too wide as too narrow.", "r²SCAN+U can choose the wrong magnetic order, or give one to a crystal that really has none."], "caution": "Some of these results are doubtful; see the notes after them.", "structure": {"cell": {"a": 8.416, "b": 8.413, "c": 8.592, "alpha": 91.45, "beta": 118.45, "gamma": 118.84}, "sites": [["Li", "1a", 0, 0, 0], ["Li", "1a", 0.0119, 0.8488, 0.6241], ["Li", "1a", 0.1247, 0.3043, 0.7004], ["Li", "1a", 0.2505, 0.6147, 0.3691], ["Li", "1a", 0.7663, 0.2425, 0.2534], ["Li", "1a", 0.8924, 0.5564, 0.9326], ["Mn", "1a", 0.7152, 0.0734, 0.674], ["Fe", "1a", 0.2831, 0.2799, 0.451], ["Fe", "1a", 0.295, 0.7775, 0.9548], ["Fe", "1a", 0.7225, 0.5692, 0.1739], ["P", "1a", 0.1998, 0.8797, 0.2544], ["P", "1a", 0.2191, 0.4043, 0.0765], ["P", "1a", 0.4808, 0.1713, 0.8346], ["P", "1a", 0.5271, 0.6776, 0.7876], ["P", "1a", 0.7918, 0.4435, 0.5525], ["P", "1a", 0.7987, 0.9673, 0.3694], ["O", "1a", 0.0188, 0.6712, 0.2177], ["O", "1a", 0.0776, 0.2185, 0.9119], ["O", "1a", 0.1491, 0.027, 0.2788], ["O", "1a", 0.1575, 0.5487, 0.0189], ["O", "1a", 0.1753, 0.3644, 0.2308], ["O", "1a", 0.1903, 0.8819, 0.0692], ["O", "1a", 0.3293, 0.9599, 0.8097], ["O", "1a", 0.3323, 0.2252, 0.6937], ["O", "1a", 0.3521, 0.6381, 0.8247], ["O", "1a", 0.402, 0.5539, 0.5839], ["O", "1a", 0.4061, 0.9118, 0.4208], ["O", "1a", 0.458, 0.4964, 0.1501], ["O", "1a", 0.5584, 0.3617, 0.4892], ["O", "1a", 0.5918, 0.9319, 0.1953], ["O", "1a", 0.6061, 0.297, 0.0377], ["O", "1a", 0.6586, 0.2081, 0.8012], ["O", "1a", 0.6783, 0.6265, 0.9298], ["O", "1a", 0.6788, 0.8905, 0.8132], ["O", "1a", 0.7974, 0.959, 0.5502], ["O", "1a", 0.8286, 0.479, 0.3945], ["O", "1a", 0.8481, 0.2951, 0.6083], ["O", "1a", 0.8546, 0.8232, 0.35], ["O", "1a", 0.9481, 0.6325, 0.7192], ["O", "1a", 0.9798, 0.1757, 0.4091]], "relaxed_in": "r²SCAN+U (U = 1.7 eV on Mn and 2.5 eV on Fe)", "starting_structure": "a calculated one from the Alexandria database"}, "values": {"sites": {"Li1": {"Vzz_1e21_V_per_m2": 0.14, "asymmetry": 0.68, "isotope": "7Li", "quadrupole_coupling_size_MHz": 0.135, "highest_NQR_line_MHz": 0.073}, "Li2": {"Vzz_1e21_V_per_m2": 0.165, "asymmetry": 0.76, "isotope": "7Li", "quadrupole_coupling_size_MHz": 0.16, "highest_NQR_line_MHz": 0.087}, "Li3": {"Vzz_1e21_V_per_m2": 0.133, "asymmetry": 0.36, "isotope": "7Li", "quadrupole_coupling_size_MHz": 0.129, "highest_NQR_line_MHz": 0.066}, "Li4": {"Vzz_1e21_V_per_m2": 0.22, "asymmetry": 0.52, "isotope": "7Li", "quadrupole_coupling_size_MHz": 0.217, "highest_NQR_line_MHz": 0.113}, "Li5": {"Vzz_1e21_V_per_m2": 0.24, "asymmetry": 0.7, "isotope": "7Li", "quadrupole_coupling_size_MHz": 0.231, "highest_NQR_line_MHz": 0.125}, "Li6": {"Vzz_1e21_V_per_m2": 0.151, "asymmetry": 0.56, "isotope": "7Li", "quadrupole_coupling_size_MHz": 0.146, "highest_NQR_line_MHz": 0.077}, "Mn": {"Vzz_1e21_V_per_m2": -5.75, "asymmetry": 0.38, "Vzz_axis": "towards a neighbouring O", "isotope": "55Mn", "quadrupole_coupling_size_MHz": 45.9, "highest_NQR_line_MHz": 13.4}, "Fe1": {"Vzz_1e21_V_per_m2": 1.19, "asymmetry": 0.37}, "Fe2": {"Vzz_1e21_V_per_m2": 5.57, "asymmetry": 0.29}, "Fe3": {"Vzz_1e21_V_per_m2": -3.96, "asymmetry": 0.41}, "P1": {"Vzz_1e21_V_per_m2": -1.63, "asymmetry": 0.68}, "P2": {"Vzz_1e21_V_per_m2": -1.02, "asymmetry": 0.97}, "P3": {"Vzz_1e21_V_per_m2": -0.66, "asymmetry": 0.8}, "P4": {"Vzz_1e21_V_per_m2": 0.8, "asymmetry": 0.96}, "P5": {"Vzz_1e21_V_per_m2": 1.11, "asymmetry": 0.2}, "P6": {"Vzz_1e21_V_per_m2": -1.0, "asymmetry": 0.84}, "O1": {"Vzz_1e21_V_per_m2": 9.05, "asymmetry": 0.47, "isotope": "17O", "quadrupole_coupling_size_MHz": 5.6, "highest_NQR_line_MHz": 1.62}, "O2": {"Vzz_1e21_V_per_m2": 8.11, "asymmetry": 0.09, "isotope": "17O", "quadrupole_coupling_size_MHz": 5.02, "highest_NQR_line_MHz": 1.5}, "O3": {"Vzz_1e21_V_per_m2": 9.56, "asymmetry": 0.47, "isotope": "17O", "quadrupole_coupling_size_MHz": 5.92, "highest_NQR_line_MHz": 1.71}, "O4": {"Vzz_1e21_V_per_m2": 9.05, "asymmetry": 0.31, "isotope": "17O", "quadrupole_coupling_size_MHz": 5.6, "highest_NQR_line_MHz": 1.65}, "O5": {"Vzz_1e21_V_per_m2": 9.0, "asymmetry": 0.28, "isotope": "17O", "quadrupole_coupling_size_MHz": 5.57, "highest_NQR_line_MHz": 1.64}, "O6": {"Vzz_1e21_V_per_m2": 8.78, "asymmetry": 0.4, "isotope": "17O", "quadrupole_coupling_size_MHz": 5.44, "highest_NQR_line_MHz": 1.58}, "O7": {"Vzz_1e21_V_per_m2": 9.48, "asymmetry": 0.25, "isotope": "17O", "quadrupole_coupling_size_MHz": 5.87, "highest_NQR_line_MHz": 1.74}, "O8": {"Vzz_1e21_V_per_m2": 9.07, "asymmetry": 0.41, "isotope": "17O", "quadrupole_coupling_size_MHz": 5.62, "highest_NQR_line_MHz": 1.63}, "O9": {"Vzz_1e21_V_per_m2": 9.19, "asymmetry": 0.49, "isotope": "17O", "quadrupole_coupling_size_MHz": 5.69, "highest_NQR_line_MHz": 1.64}, "O10": {"Vzz_1e21_V_per_m2": 9.02, "asymmetry": 0.4, "isotope": "17O", "quadrupole_coupling_size_MHz": 5.59, "highest_NQR_line_MHz": 1.63}, "O11": {"Vzz_1e21_V_per_m2": 9.17, "asymmetry": 0.23, "isotope": "17O", "quadrupole_coupling_size_MHz": 5.68, "highest_NQR_line_MHz": 1.69}, "O12": {"Vzz_1e21_V_per_m2": 10.3, "asymmetry": 0.13, "isotope": "17O", "quadrupole_coupling_size_MHz": 6.35, "highest_NQR_line_MHz": 1.9}, "O13": {"Vzz_1e21_V_per_m2": 10.5, "asymmetry": 0.1, "isotope": "17O", "quadrupole_coupling_size_MHz": 6.49, "highest_NQR_line_MHz": 1.94}, "O14": {"Vzz_1e21_V_per_m2": 10.3, "asymmetry": 0.2, "isotope": "17O", "quadrupole_coupling_size_MHz": 6.36, "highest_NQR_line_MHz": 1.89}, "O15": {"Vzz_1e21_V_per_m2": 9.12, "asymmetry": 0.35, "isotope": "17O", "quadrupole_coupling_size_MHz": 5.65, "highest_NQR_line_MHz": 1.66}, "O16": {"Vzz_1e21_V_per_m2": 10.3, "asymmetry": 0.55, "isotope": "17O", "quadrupole_coupling_size_MHz": 6.37, "highest_NQR_line_MHz": 1.81}, "O17": {"Vzz_1e21_V_per_m2": 8.9, "asymmetry": 0.4, "isotope": "17O", "quadrupole_coupling_size_MHz": 5.51, "highest_NQR_line_MHz": 1.6}, "O18": {"Vzz_1e21_V_per_m2": 10.0, "asymmetry": 0.38, "isotope": "17O", "quadrupole_coupling_size_MHz": 6.19, "highest_NQR_line_MHz": 1.81}, "O19": {"Vzz_1e21_V_per_m2": 9.64, "asymmetry": 0.52, "isotope": "17O", "quadrupole_coupling_size_MHz": 5.97, "highest_NQR_line_MHz": 1.71}, "O20": {"Vzz_1e21_V_per_m2": 9.06, "asymmetry": 0.3, "isotope": "17O", "quadrupole_coupling_size_MHz": 5.61, "highest_NQR_line_MHz": 1.65}, "O21": {"Vzz_1e21_V_per_m2": 9.77, "asymmetry": 0.51, "isotope": "17O", "quadrupole_coupling_size_MHz": 6.05, "highest_NQR_line_MHz": 1.73}, "O22": {"Vzz_1e21_V_per_m2": 9.62, "asymmetry": 0.52, "isotope": "17O", "quadrupole_coupling_size_MHz": 5.95, "highest_NQR_line_MHz": 1.71}, "O23": {"Vzz_1e21_V_per_m2": 8.64, "asymmetry": 0.14, "isotope": "17O", "quadrupole_coupling_size_MHz": 5.35, "highest_NQR_line_MHz": 1.6}, "O24": {"Vzz_1e21_V_per_m2": 9.28, "asymmetry": 0.38, "isotope": "17O", "quadrupole_coupling_size_MHz": 5.75, "highest_NQR_line_MHz": 1.68}}}, "ground_state": {"method": "r²SCAN+U", "program": "dft", "energy_above_hull_meV_per_atom": 20, "magnetic_order": "ferrimagnetic"}, "notes_on_the_results": {"notes": ["By Löwdin's projections, Mn's d orbitals hold 4.94 electrons, and dxy + dx²−y² − (dxz + dyz)/2 − dz² is −0.45, with z along the axis of Vzz. These counts move charge from anions to cations, so they compare only between sites with like neighbours, and to about 0.03 electron. A positive imbalance makes Vzz more positive, but uneven p orbitals, which aren't counted, often outweigh it.", "Where the asymmetry is near 1, Vzz's sign and axis say little.", "The remaining notes are on the crystal's structure and ground state.", "The electrons with a U may settle in several states, and this is the lowest that a search found in this cell."]}, "run_times": {"this_property": ["r²SCAN+U single point with electric field gradients (40 atoms, 180 k-points, spin-polarised): 6.8 min on 16 vCPUs (Intel Xeon).", "r²SCAN+U single point (40 atoms, 180 k-points, spin-polarised): 7.6 min on 16 vCPUs (Intel Xeon).", "Together these used 3.8 vCPU-hours."]}}